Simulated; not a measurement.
{"formula": "Ag2Al2TeSe3", "space_group": "C2", "property": "point defect", "of": {"defect": "Te on Se's site", "site": ["Se", "4c", 0.2495, 0.2697, 0.7107]}, "method": {"name": "r²SCAN+rVV10 supercell at one k-point, searched from several starting structures in PBEsol, corrected for its size, and set against HSE06's band edges", "program": "VASP 6.6.1, with our DFT code for the band edges and the permittivity, and pydefect 0.10.1 for the correction"}, "notes": ["Charges from +2 to −2 were calculated, in a supercell of 48 atoms whose images lie 11.1 Å apart. There, at one mean-value k-point, away from Γ, VASP relaxed 16 defect structures with PBEsol, and then, with r²SCAN+rVV10, the best at each charge that the defect held. A relaxation stops, often at its first step in the second functional, once it is predicted to gain under 4 meV more in the first or 8 meV in the second, and that gain is counted. One that runs out of steps may have up to 50 meV left. The size correction (after Kumagai and Oba) uses a static permittivity of 8.4 to 8.9 by axis. Of two sites it is on the one that is lowest at a charge of 0, by 0.03 eV in PBEsol. Its other charges were started only there, and on another site its levels may differ.", "The remaining notes are on the crystal's structure and ground state.", "r²SCAN+rVV10 puts Cu's and Ag's filled d levels too high, so such a compound's gap is typically 0.6 to 1.1 eV too narrow, and can close."], "caution": "Some of these results are doubtful; see the notes after them.", "structure": {"cell": {"a": 12.573, "b": 6.013, "c": 6.137, "beta": 117.71}, "sites": [["Ag", "4c", 0.133, 0, 0.873], ["Al", "4c", 0.129, 0.5251, 0.3892], ["Te", "2a", 0, 0.2886, 0], ["Se", "2b", 0, 0.7369, 0.5], ["Se", "4c", 0.2495, 0.2697, 0.7107]], "relaxed_in": "r²SCAN+rVV10", "starting_structure": "a calculated one from the Open Quantum Materials Database"}, "values": {"host_band_gap_eV": 2.19, "stable_charges": [0], "transition_levels": [], "formation_energy_with_fermi_level_at_valence_band_top_eV": {"+2": 0.67, "+1": 0.18, "0": 0.01}, "formation_energy_with_fermi_level_in_mid_gap_eV": 0.01, "growth_for_these_energies": {"favours_the_defect": "most", "chemical_potentials_from_elements_at_0_K_eV": {"Te": -0.25, "Se": -0.93}, "in_equilibrium_with": ["the phases into which the crystal would decompose, in its place", "solid Ag₂Te from our own calculations", "solid Al₂Se₃ (structure by analogy)", "solid AgAlTe₂ from the Materials Project"]}, "opposite_growth": {"chemical_potentials_from_elements_at_0_K_eV": {"Te": 0.0, "Se": -0.47}, "in_equilibrium_with": ["the phases into which the crystal would decompose, in its place", "solid Ag₂Te from our own calculations", "solid Al₂Se₃ (structure by analogy)", "solid AgAlSe₂ from the Materials Project"], "adds_to_formation_energy_eV": 0.21}}, "ground_state": {"method": "r²SCAN+rVV10", "program": "our DFT code", "energy_above_hull_meV_per_atom": 29, "magnetic_order": "none"}, "notes_on_the_results": {"notes": ["Aligned by the mean electrostatic potential, HSE06's valence-band top lies 0.38 eV below r²SCAN+rVV10's, and its conduction-band bottom 0.15 eV above r²SCAN+rVV10's, whose gap is 1.66 eV with the supercell's settings. These values leave out spin–orbit coupling, which narrows the ground state's gap by 0.06 eV. Unless it is said below, a deep level stays put while those edges move, so its depth changes by that edge's shift.", "The defect is neutral at every Fermi level, with no level in the gap. No positive state was found to be stable in the gap (though the crossing (+1/0) lies only 0.16 eV inside the valence band).", "At a charge of 0, it has 2 Al at 2.58 Å and 2 Ag at 2.75 Å, where Se had 2 Al at 2.40 Å and 2 Ag at 2.67 Å.", "These energies put the crystal 29 meV per atom above its competing phases of other formulas, which is within the functional's error, so it is taken as level with them, which narrows the chemical potentials' range or fixes them.", "At a charge of +2 and +1, where it isn't stable, the last carriers may be the band's own, which only so small a cell holds near the defect. An electron that might trap itself beside it wasn't sought. Only the nearest neighbours are listed, so longer bonds may be left out."], "on_the_method": {"known_error": "This sort of defect wasn't checked systematically, but donors' levels deeper than 0.1 eV were 0.4 eV from measured ones on average, and anion vacancies' 0.6 eV; formation energies were 0.5 eV off for Schottky and Frenkel pairs, nearly all in halides, and a like calculation of neutral oxygen vacancies was 0.8 eV off."}}, "run_times": {"this_property": ["Our DFT code, r²SCAN single point, 2 runs (8 atoms): 8 s (50 k-points) and 30 s (200 k-points) on 4 vCPUs.", "Our DFT code, r²SCAN single point with band energies, 2 runs (8 atoms, 50 k-points): 9 s (bands at 5 k-points) and 18 s (bands at 106 k-points) on 4 vCPUs (AMD EPYC).", "Our DFT code, HSE06 single point with band energies (8 atoms, 50 k-points, bands at 3 k-points): 92 s on 16 vCPUs (AMD EPYC).", "Our DFT code, r²SCAN single point with band energies (8 atoms, 5×5×5 k-mesh, bands at 4 k-points): 18 s on 4 vCPUs (AMD EPYC).", "Our DFT code, r²SCAN DFPT Γ-point phonons, permittivity and Born charges with their ground state (8 atoms, 75 k-points, 7×7×7 k-mesh for the density and further k-points of its own for the field's response): 78 s on 16 vCPUs (AMD EPYC).", "pydefect, finite-size charge corrections, 15 runs: 3 to 4 s each on 4 vCPUs (AMD EPYC), summing to 50 s.", "Its runs, timed or not, include those on the perfect crystal, and any on an element, but not those behind its hull of competing phases."]}}